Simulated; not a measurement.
{"series": "The cleavage of C40 TiSi2", "what_changes": "the plane", "about": "These values are gathered from the members' own records, and the series may have further members that aren't given here. A pair of members is compared in the methods that have both. The methods disagree on it if two put it in opposite orders, each by more than any stated margin, and it's otherwise too close to tell if one is within that margin. Signs are counted likewise. A percentage is null where the mean size is within the margin. Agreement between methods doesn't show that they're right.", "quantities": [{"quantity": "the lowest relaxed work of separation, in J/m²", "methods_and_checks": ["The work of separation is the energy to part the crystal at a cut, per unit area, and so is the sum of the two new faces' energies. The rigid one moves the two sides apart with no atom relaxed, and the traction is its slope with the opening. r²SCAN relaxed a member in VASP 6.6.1 (a patched build), and any other functional is a single point on its structures, strained to its own lattice but for HSE06 and r²SCAN+rVV10. The main method missed its check against published measurements, most of them taken from abstracts or at second hand: Griffith's toughness was off by 64% (1.3 MPa√m) at the median of 12 measured planes of metallic crystals, and too low in 9, as plastic flow adds to the real one, and the order was right in 60% of the pairs whose measurements differ by over 30%. The plane of lowest toughness was one that is seen to cleave most readily in 36 of 47 crystals."], "members": [{"member": "(0 0 0 1)", "r2SCAN": 3.74, "PBEsol": 4.0, "RPBE": 3.27, "r2SCAN+rVV10": 4.21}, {"member": "(0 1 -1 2)", "note": "No wider cell was searched. From either of two starts, a single point for PBEsol's value kept under half the moments of the state that it repeats, so it may be another magnetic state's. r²SCAN gave the host's atoms at the faces moments of up to 0.74 μB, though the crystal isn't a magnet. It tends to overstate metals' magnetism.", "r2SCAN": 3.96, "PBEsol": 4.52, "RPBE": 3.51, "r2SCAN+rVV10": 4.46}], "agreement": {"margin": 0.03, "all methods": {"on_each_member's_sign": {"agree": 2, "disagree": 0}, "on_each_pair's_order": {"agree": 1, "disagree": 0}}, "PBEsol against r2SCAN": {"on_each_member's_sign": {"agree": 2, "disagree": 0}, "on_each_pair's_order": {"agree": 1, "disagree": 0}, "mean_difference": 0.41, "mean_absolute_difference_as_percent_of_the_mean_size": 10.6, "mean_absolute_difference_in_changes_between_members_as_percent_of_their_mean_size": 136.4}, "RPBE against r2SCAN": {"on_each_member's_sign": {"agree": 2, "disagree": 0}, "on_each_pair's_order": {"agree": 1, "disagree": 0}, "mean_difference": -0.46, "mean_absolute_difference_as_percent_of_the_mean_size": 11.9, "mean_absolute_difference_in_changes_between_members_as_percent_of_their_mean_size": 9.1}, "r2SCAN+rVV10 against r2SCAN": {"on_each_member's_sign": {"agree": 2, "disagree": 0}, "on_each_pair's_order": {"agree": 1, "disagree": 0}, "mean_difference": 0.485, "mean_absolute_difference_as_percent_of_the_mean_size": 12.6, "mean_absolute_difference_in_changes_between_members_as_percent_of_their_mean_size": 13.6}}}, {"quantity": "the rigid work of separation, in J/m²", "methods_and_checks": ["The work of separation is the energy to part the crystal at a cut, per unit area, and so is the sum of the two new faces' energies. The rigid one moves the two sides apart with no atom relaxed, and the traction is its slope with the opening. r²SCAN relaxed a member in VASP 6.6.1 (a patched build), and any other functional is a single point on its structures, strained to its own lattice but for HSE06 and r²SCAN+rVV10. The main method missed its check against published measurements, most of them taken from abstracts or at second hand: Griffith's toughness was off by 64% (1.3 MPa√m) at the median of 12 measured planes of metallic crystals, and too low in 9, as plastic flow adds to the real one, and the order was right in 60% of the pairs whose measurements differ by over 30%. The plane of lowest toughness was one that is seen to cleave most readily in 36 of 47 crystals."], "members": [{"member": "(0 0 0 1)", "r2SCAN": 3.81, "PBEsol": 4.06, "RPBE": 3.33, "r2SCAN+rVV10": 4.28}, {"member": "(0 1 -1 2)", "note": "No wider cell was searched. From either of two starts, a single point for PBEsol's value kept under half the moments of the state that it repeats, so it may be another magnetic state's. r²SCAN gave the host's atoms at the faces moments of up to 0.74 μB, though the crystal isn't a magnet. It tends to overstate metals' magnetism.", "r2SCAN": 4.59, "PBEsol": 4.97, "RPBE": 4.04, "r2SCAN+rVV10": 5.07}], "agreement": {"margin": 0.03, "all methods": {"on_each_member's_sign": {"agree": 2, "disagree": 0}, "on_each_pair's_order": {"agree": 1, "disagree": 0}}, "PBEsol against r2SCAN": {"on_each_member's_sign": {"agree": 2, "disagree": 0}, "on_each_pair's_order": {"agree": 1, "disagree": 0}, "mean_difference": 0.315, "mean_absolute_difference_as_percent_of_the_mean_size": 7.5, "mean_absolute_difference_in_changes_between_members_as_percent_of_their_mean_size": 16.7}, "RPBE against r2SCAN": {"on_each_member's_sign": {"agree": 2, "disagree": 0}, "on_each_pair's_order": {"agree": 1, "disagree": 0}, "mean_difference": -0.515, "mean_absolute_difference_as_percent_of_the_mean_size": 12.3, "mean_absolute_difference_in_changes_between_members_as_percent_of_their_mean_size": 9.0}, "r2SCAN+rVV10 against r2SCAN": {"on_each_member's_sign": {"agree": 2, "disagree": 0}, "on_each_pair's_order": {"agree": 1, "disagree": 0}, "mean_difference": 0.475, "mean_absolute_difference_as_percent_of_the_mean_size": 11.3, "mean_absolute_difference_in_changes_between_members_as_percent_of_their_mean_size": 1.3}}}, {"quantity": "the peak of the rigid traction, in GPa", "methods_and_checks": ["The work of separation is the energy to part the crystal at a cut, per unit area, and so is the sum of the two new faces' energies. The rigid one moves the two sides apart with no atom relaxed, and the traction is its slope with the opening. r²SCAN relaxed a member in VASP 6.6.1 (a patched build), and any other functional is a single point on its structures, strained to its own lattice but for HSE06 and r²SCAN+rVV10. The main method missed its check against published measurements, most of them taken from abstracts or at second hand: Griffith's toughness was off by 64% (1.3 MPa√m) at the median of 12 measured planes of metallic crystals, and too low in 9, as plastic flow adds to the real one, and the order was right in 60% of the pairs whose measurements differ by over 30%. The plane of lowest toughness was one that is seen to cleave most readily in 36 of 47 crystals."], "members": [{"member": "(0 0 0 1)", "r2SCAN": 31.9, "PBEsol": 32.9, "RPBE": 28.9, "r2SCAN+rVV10": 32.8}, {"member": "(0 1 -1 2)", "note": "No wider cell was searched. From either of two starts, a single point for PBEsol's value kept under half the moments of the state that it repeats, so it may be another magnetic state's. r²SCAN gave the host's atoms at the faces moments of up to 0.74 μB, though the crystal isn't a magnet. It tends to overstate metals' magnetism.", "r2SCAN": 31.1, "PBEsol": 32.3, "RPBE": 28.2, "r2SCAN+rVV10": 32.0}], "agreement": {"margin": 0.3, "all methods": {"on_each_member's_sign": {"agree": 2, "disagree": 0}, "on_each_pair's_order": {"agree": 1, "disagree": 0}}, "PBEsol against r2SCAN": {"on_each_member's_sign": {"agree": 2, "disagree": 0}, "on_each_pair's_order": {"agree": 1, "disagree": 0}, "mean_difference": 1.1, "mean_absolute_difference_as_percent_of_the_mean_size": 3.5, "mean_absolute_difference_in_changes_between_members_as_percent_of_their_mean_size": 25.0}, "RPBE against r2SCAN": {"on_each_member's_sign": {"agree": 2, "disagree": 0}, "on_each_pair's_order": {"agree": 1, "disagree": 0}, "mean_difference": -2.95, "mean_absolute_difference_as_percent_of_the_mean_size": 9.4, "mean_absolute_difference_in_changes_between_members_as_percent_of_their_mean_size": 12.5}, "r2SCAN+rVV10 against r2SCAN": {"on_each_member's_sign": {"agree": 2, "disagree": 0}, "on_each_pair's_order": {"agree": 1, "disagree": 0}, "mean_difference": 0.9, "mean_absolute_difference_as_percent_of_the_mean_size": 2.9, "mean_absolute_difference_in_changes_between_members_as_percent_of_their_mean_size": 0.0}}}, {"quantity": "Griffith's toughness at its least, in MPa√m", "methods_and_checks": ["The work of separation is the energy to part the crystal at a cut, per unit area, and so is the sum of the two new faces' energies. The rigid one moves the two sides apart with no atom relaxed, and the traction is its slope with the opening. r²SCAN relaxed a member in VASP 6.6.1 (a patched build), and any other functional is a single point on its structures, strained to its own lattice but for HSE06 and r²SCAN+rVV10. The main method missed its check against published measurements, most of them taken from abstracts or at second hand: Griffith's toughness was off by 64% (1.3 MPa√m) at the median of 12 measured planes of metallic crystals, and too low in 9, as plastic flow adds to the real one, and the order was right in 60% of the pairs whose measurements differ by over 30%. The plane of lowest toughness was one that is seen to cleave most readily in 36 of 47 crystals."], "members": [{"member": "(0 0 0 1)", "r2SCAN": 1.12}, {"member": "(0 1 -1 2)", "note": "No wider cell was searched. From either of two starts, a single point for PBEsol's value kept under half the moments of the state that it repeats, so it may be another magnetic state's. r²SCAN gave the host's atoms at the faces moments of up to 0.74 μB, though the crystal isn't a magnet. It tends to overstate metals' magnetism.", "r2SCAN": 1.09}]}]}